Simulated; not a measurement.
{"property": "how strain changes a point defect's energies", "host": "zinc-blende CdTe", "formula": "CdTe", "defect": "Na on a site of Cd paired with a vacancy of Te", "symbol": "Na_Cd–v_Te", "method": "Plane-wave PAW DFT, in a supercell of 256 sites with one k-point away from Γ, Gaussian smearing of 0.01 eV and no symmetry, at 0 K and without vibrations, dispersion or spin–orbit coupling. Each charge starts from its own lowest site, structure and spin, which a search of many sites, rebonded shapes and random moves had found in r²SCAN and HSE06, without strain and with an older build. Other low shapes or spins were tried again here, and any that came lower was taken. HSE06 relaxed the atoms to 0.005 eV/Å without strain, and to 0.01 at each strain of the series. DD-r²SCAN and r²SCAN each moved the atoms again, without strain. Each method has its own lattice and elastic constants, and its cutoff's middle is 390 eV in HSE06, 450 eV in DD-r²SCAN and 450 eV in r²SCAN. DD-r²SCAN is a dielectric-dependent global hybrid on r²SCAN, whose 13.3% of exact exchange is the inverse of r²SCAN's optical permittivity. Each relaxed cell was searched for lower electronic states. A strained one starts from the unstrained structure and magnetic order, so another form may come lower under strain. Dipoles come from the stress less the perfect supercell's, averaged over the defect's own symmetry. Charged formation energies have Kumagai and Oba's correction, with r²SCAN's static permittivity and its slope in the strain. Their dipoles take the band edge's own slope, in place of the program's estimated offset.", "known_error": "Against measurements, and as a share of their mean size, HSE06 missed the volumes of 12 dopants in Si, Ge, GaAs and diamond by 20% on average, the pressure shifts of 16 levels in Si, Ge, GaAs and InP by 19%, and the traceless dipoles of 6 defects in Si and diamond by 26%, with every clear sign right. Most of those levels' shifts are largely the band's own. No other host was checked, and so no oxide or nitride.", "definitions": "Strain and stress are positive in tension. The conventional cell's a lies along x and its b in the plane of x and y, and tensors are listed as xx, yy, zz, yz, xz and xy. The elastic dipole is minus the formation energy's slope in the strain, with the atoms' chemical potentials fixed. The relaxation volume is that energy's slope in the pressure, where 1 Å³ is 6.24 meV/GPa. It's the crystal's change of volume at a fixed number of sites. An atom's listed neighbours are only its nearest, and may leave out bonds that are over about a tenth longer. So these volumes and the series leave out the new site that a vacancy's atom may take elsewhere, which its formation volume and enthalpy would include. A charged defect's values depend on where its electrons go, and have the Fermi level tied to the valence band's top unless they name the conduction band. Where a strain splits either edge, dipoles and slopes take its mean, while the series takes the highest valence state and the lowest conduction one. Under biaxial strain the crystal is a film on the named plane with a free face, and under uniaxial stress a bar along the named direction with free sides, both by linear elasticity. Slopes are for the printed orientation under each equivalent plane or direction. The series takes at each sign the one that lowers the energy most, as if the defect could turn. Each charge is oriented and turned by itself, so the difference of two charges' printed slopes needn't be a level's.", "notes": [], "host_crystal": {"space_group": "F-43m", "a_b_c_Å": {"HSE06": [6.564, 6.564, 6.564], "DD-r²SCAN": [6.542, 6.542, 6.542], "r²SCAN": [6.557, 6.557, 6.557]}, "volume_per_atom_Å3": {"HSE06": 35.35, "DD-r²SCAN": 34.99, "r²SCAN": 35.25}, "bulk_modulus_GPa": {"HSE06": 40, "DD-r²SCAN": 42, "r²SCAN": 40}, "elastic_constants_in_HSE06_GPa": {"C11": 52, "C12": 33, "C44": 20}, "band_gap_eV": {"HSE06": 1.5, "DD-r²SCAN": 1.83, "r²SCAN": 1.17}, "gap_under_pressure_meV_per_GPa": {"HSE06": 86.0, "DD-r²SCAN": 83.7, "r²SCAN": 79.7}, "dipole_to_add_per_unit_charge_for_the_conduction_band_in_HSE06_eV": [3.4, 3.4, 3.4, 0.0, 0.0, 0.0]}, "states": [{"charge": 1, "net_spin_μB": 0, "structure_in_HSE06": {"point_group_within_0.04_Å": "3m", "in_words": "One Na has 3 Te at 2.96 Å, and lies 0.19 Å from a site of Cd, which in the perfect crystal has 4 neighbours at a mean 2.84 Å. A site of Te, which in the perfect crystal has 4 neighbours at a mean 2.84 Å, is empty, with 1 Na at 2.65 Å and 3 Cd at 3.60 Å from its middle. The host's other largest moves are Cd by 0.76 Å, Cd by 0.76 Å and Cd by 0.76 Å.", "nearest_atoms_Å": ["Na 0.77 0.77 0.77", "Te -0.82 2.53 2.53", "Te 2.53 2.53 -0.82", "Te 2.53 -0.82 2.53", "Cd -2.83 1.33 -2.83", "Cd -2.83 -2.83 1.33", "Cd 1.34 -2.83 -2.83"]}, "Bader_charges_and_volumes_in_HSE06": "Na +0.83 e and 11.3 Å³; the perfect host's Cd +0.63 e and 24.9 Å³; the perfect host's Te -0.63 e and 45.7 Å³", "elastic_dipole_eV": {"HSE06": [7.2, 7.2, 7.2, -0.8, -0.8, -0.8], "DD-r²SCAN": [6.9, 6.9, 6.9, -0.7, -0.7, -0.7], "r²SCAN": [6.5, 6.5, 6.5, -0.6, -0.6, -0.6]}, "relaxation_volume_Å3": {"HSE06": 29.4, "DD-r²SCAN": 26.3, "r²SCAN": 25.7}, "relaxation_volume_with_the_Fermi_level_at_the_conduction_band_Å3": {"HSE06": 43.1, "DD-r²SCAN": 39.7, "r²SCAN": 38.4}, "slopes_of_the_formation_energy": {"meV_per_%_of_biaxial_strain": {"(0 0 1), (0 1 0), (1 0 0)": {"HSE06": -51, "DD-r²SCAN": -45, "r²SCAN": -42}}, "meV_per_%_of_strain_under_uniaxial_stress": {"[1 1 0], [0 1 1], [1 0 1]": {"HSE06": -17, "DD-r²SCAN": -16, "r²SCAN": -15}, "[1 -1 0], [1 0 -1], [0 1 -1]": {"HSE06": -33, "DD-r²SCAN": -29, "r²SCAN": -28}}}}, {"charge": -1, "net_spin_μB": 0, "structure_in_HSE06": {"point_group_within_0.04_Å": "m", "in_words": "One Na has 3 Te at 3.04 to 3.07 Å and 2 Cd at 3.59 Å, and lies 0.65 Å from a site of Cd, which in the perfect crystal has 4 neighbours at a mean 2.84 Å. A site of Te, which in the perfect crystal has 4 neighbours at a mean 2.84 Å, is empty, with 2 Cd at 2.10 Å, 1 Na at 2.19 Å and 1 Cd at 3.48 Å from its middle. The host's other largest moves are Cd by 0.88 Å, Cd by 0.88 Å, Cd by 0.63 Å and Te by 0.38 Å.", "nearest_atoms_Å": ["Na 0.61 0.64 0.64", "Cd -2.13 0.39 -1.66", "Cd -2.13 -1.66 0.39", "Te -0.62 2.61 2.61", "Te 2.63 2.58 -0.61", "Te 2.63 -0.61 2.58", "Cd 1.40 -2.65 -2.65", "Te -0.71 -3.65 2.40"]}, "Bader_charges_and_volumes_in_HSE06": "Na +0.83 e and 12.2 Å³", "elastic_dipole_eV": {"HSE06": [-6.0, -8.4, -8.4, 3.0, -0.7, -0.7], "DD-r²SCAN": [-7.0, -9.5, -9.5, 2.9, -0.5, -0.5], "r²SCAN": [-7.1, -9.6, -9.6, 2.9, -0.5, -0.5]}, "relaxation_volume_Å3": {"HSE06": -30.8, "DD-r²SCAN": -33.2, "r²SCAN": -34.9}, "relaxation_volume_with_the_Fermi_level_at_the_conduction_band_Å3": {"HSE06": -44.6, "DD-r²SCAN": -46.6, "r²SCAN": -47.6}, "slopes_of_the_formation_energy": {"meV_per_%_of_biaxial_strain": {"(0 0 1), (0 1 0)": {"HSE06": 35, "DD-r²SCAN": 37, "r²SCAN": 38}, "(1 0 0)": {"HSE06": 91, "DD-r²SCAN": 97, "r²SCAN": 96}}, "meV_per_%_of_strain_under_uniaxial_stress": {"[1 1 0], [1 0 1]": {"HSE06": 24, "DD-r²SCAN": 24, "r²SCAN": 24}, "[1 -1 0], [1 0 -1]": {"HSE06": 10, "DD-r²SCAN": 13, "r²SCAN": 14}, "[0 1 1]": {"HSE06": 15, "DD-r²SCAN": 19, "r²SCAN": 20}, "[0 1 -1]": {"HSE06": 76, "DD-r²SCAN": 78, "r²SCAN": 77}}}}], "levels": [{"transition": "(+1/-1)", "above_the_valence_band_eV": {"HSE06": 1.3, "DD-r²SCAN": 1.3, "r²SCAN": 0.92}, "growth_of_its_distance_from_the_valence_band_meV_per_GPa": {"HSE06": -188, "DD-r²SCAN": -186, "r²SCAN": -189}, "growth_of_its_distance_from_the_conduction_band_meV_per_GPa": {"HSE06": 274, "DD-r²SCAN": 269, "r²SCAN": 269}}], "agreement_of_the_methods": "Each of the defect's volumes and slopes has 3 methods. Of the 15 that aren't close to zero, they agree on every sign, and their range is a median 11% of the largest size. They agree on the order of the charges' volumes.", "series_in_HSE06": {"hydrostatic_pressure": {"volume_change_%": [-1.5, 0.0, 1.5], "pressure_GPa": [0.61, 0.0, -0.57], "band_gap_eV": [1.552, 1.501, 1.45], "charge_+1": {"change_in_formation_energy_meV": [101, 0, -116], "the_same_at_the_conduction_band_meV": [153, 0, -166], "mean_distance_from_Na_to_its_3_nearest_Te_Å": [2.955, 2.956, 2.961], "mean_distance_from_an_empty_site_of_Te_to_its_neighbours_Å": [3.294, 3.364, 3.432]}, "charge_-1": {"change_in_formation_energy_meV": [-129, 0, 100], "mean_distance_from_Na_to_its_3_nearest_Te_Å": [3.047, 3.057, 3.063], "mean_distance_from_an_empty_site_of_Te_to_its_neighbours_Å": [2.409, 2.465, 2.529]}, "(+1/-1)_above_the_valence_band_eV": [1.181, 1.296, 1.404]}, "biaxial_strain_on_(0 0 1)_unless_another_is_named": {"strain_%": [-2.0, -1.0, 0.0, 1.0, 2.0], "stress_GPa": [-0.88, -0.43, 0.0, 0.41, 0.79], "volume_change_per_unit_strain": 0.7, "band_gap_eV": [1.487, 1.497, 1.501, 1.427, 1.356], "rise_of_the_valence_top_beyond_its_mean_slope_meV": [56, 27, 0, 48, 92], "what_spin–orbit_coupling_would_add_to_that_rise_meV": [2, 1, 0, -23, -43], "charge_+1": {"change_in_formation_energy_meV": [124, 70, 0, -10, -38], "the_same_at_the_conduction_band_meV": [111, 66, 0, -84, -183], "mean_distance_from_Na_to_its_3_nearest_Te_Å": [2.956, 2.956, 2.956, 2.958, 2.963], "mean_distance_from_an_empty_site_of_Te_to_its_neighbours_Å": [3.298, 3.331, 3.364, 3.396, 3.429]}, "charge_-1": {"plane": ["(1 0 0)", "(1 0 0)", null, "(0 0 1)", "(0 0 1)"], "change_in_formation_energy_meV": [-271, -126, 0, -20, -47], "mean_distance_from_Na_to_its_3_nearest_Te_Å": [3.056, 3.059, 3.057, 3.063, 3.066], "mean_distance_from_an_empty_site_of_Te_to_its_neighbours_Å": [2.426, 2.444, 2.465, 2.494, 2.532]}, "(+1/-1)_above_the_valence_band_eV": [1.098, 1.198, 1.296, 1.291, 1.292]}, "uniaxial_stress_along_[1 1 0]_unless_another_is_named": {"strain_%": [-1.0, 0.0, 1.0], "stress_GPa": [-0.42, 0.0, 0.41], "volume_change_per_unit_strain": 0.35, "band_gap_eV": [1.472, 1.501, 1.464], "rise_of_the_valence_top_beyond_its_mean_slope_meV": [40, 0, 24], "what_spin–orbit_coupling_would_add_to_that_rise_meV": [-18, 0, -5], "charge_+1": {"direction": ["[1 1 0]", null, "[1 -1 0]"], "change_in_formation_energy_meV": [54, 0, -14], "the_same_at_the_conduction_band_meV": [26, 0, -50], "mean_distance_from_Na_to_its_3_nearest_Te_Å": [2.955, 2.956, 2.957], "mean_distance_from_an_empty_site_of_Te_to_its_neighbours_Å": [3.353, 3.364, 3.386]}, "charge_-1": {"direction": ["[0 1 -1]", null, "[1 -1 0]"], "change_in_formation_energy_meV": [-119, 0, -18], "mean_distance_from_Na_to_its_3_nearest_Te_Å": [3.058, 3.057, 3.061], "mean_distance_from_an_empty_site_of_Te_to_its_neighbours_Å": [2.461, 2.465, 2.486]}, "(+1/-1)_above_the_valence_band_eV": [1.209, 1.296, 1.294]}}, "run_times": ["r²SCAN relaxation and search for lower states of the perfect supercell, in the DFT code (256 atoms): 874 s on 32 vCPUs (Intel Xeon).", "r²SCAN relaxation, in the DFT code, 5 runs (255 atoms): 270 to 752 s each on 32 vCPUs (AMD EPYC 9755, Intel Xeon 6975P-C).", "HSE06 relaxation and search for lower states of the perfect supercell, in the DFT code (256 atoms): 171 s on one H100.", "HSE06 relaxation and search for lower states, in the DFT code, 2 runs (255 atoms): 171 to 183 s each on one H100.", "HSE06 relaxations and searches for lower states under strain of the perfect supercell, in the DFT code, 6 runs (256 atoms): 313 to 651 s each on one H100.", "HSE06 relaxations and searches for lower states under strain, in the DFT code, 2 runs (255 atoms): 1,298 to 1,310 s each on one H100.", "DD-r²SCAN relaxation and search for lower states of the perfect supercell, in the DFT code (256 atoms): 246 s on one H100.", "DD-r²SCAN relaxation and search for lower states, in the DFT code, 2 runs (255 atoms): 260 to 261 s each on one H100.", "r²SCAN relaxation and search for lower states, in the DFT code, 2 runs (255 atoms): 736 to 831 s each on 32 vCPUs (AMD EPYC 9755, Intel Xeon 6975P-C)."]}